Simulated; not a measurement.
{"formula": "Sc4Co3Cu", "space_group": "P4/mmm", "property": "magnetic ordering temperature, exchange couplings and magnons", "method": {"name": "r²SCAN linear response, with a classical Monte Carlo", "program": "The DFT code and UppASD 6.0.2"}, "notes": ["The spins are turned slightly, with all the electrons free to relax, and the energy is mapped on E = −Σ J e·e over pairs of unit vectors, so a positive J favours parallel spins.", "The Curie–Weiss temperature is much rougher than an ordering temperature, and can have the wrong sign where couplings compete.", "A coupling's neighbours are the number of such pairs that an atom of its first site has, on average.", "An element's sites are numbered as they come in the structure.", "The remaining notes are on the crystal's structure and ground state.", "r²SCAN can give a metal moments that are too large, or that the real one lacks, and can choose the wrong order."], "caution": "Some of these results are doubtful; see the notes after them.", "structure": {"cell": {"a": 3.174, "c": 12.649}, "sites": [["Sc", "2g", 0, 0, 0.1226], ["Sc", "2g", 0, 0, 0.3669], ["Co", "1c", 0.5, 0.5, 0], ["Co", "2h", 0.5, 0.5, 0.2501], ["Cu", "1d", 0.5, 0.5, 0.5]], "relaxed_in": "r²SCAN", "starting_structure": "a calculated one from the Alexandria database"}, "values": {"curie_temperature_K": 572, "mean_field_temperature_K": 725, "curie_weiss_temperature_K": 725, "model_keeps_the_order": true, "magnon_bandwidth_meV": 585, "mean_spins_by_hirshfeld_partitioning_μB": {"Co1": 0.96, "Co2": 1.07}, "chief_couplings": [{"pair": "Co1–Co2", "distance_Å": 3.16, "neighbours": 2, "J_meV": 24.1}, {"pair": "Co1–Co1", "distance_Å": 3.17, "neighbours": 4, "J_meV": 25.1}, {"pair": "Co1–Co1", "distance_Å": 6.35, "neighbours": 4, "J_meV": 10.0}, {"pair": "Co2–Co2", "distance_Å": 3.17, "neighbours": 4, "J_meV": 27.3}, {"pair": "Co2–Co2", "distance_Å": 6.32, "neighbours": 2, "J_meV": 10.7}, {"pair": "Co2–Co2", "distance_Å": 6.35, "neighbours": 4, "J_meV": 9.2}]}, "ground_state": {"method": "r²SCAN", "program": "dft", "energy_above_hull_meV_per_atom": 0, "magnetic_order": "ferromagnetic"}, "notes_on_the_results": {"notes": ["In this calculation it is a metal. The moments on Sc1 (0.59 μB) and Sc2 (0.31 μB) count as induced, and not as spins. Induced moments are by Hirshfeld's partitioning. The spins of Co1 and Co2 are given the atoms' own moments, by Hirshfeld's partitioning, since the DFT code's figure for the moment that turns with each is much smaller, or of the other sign. The magnons depend on that choice, and are rough.", "All of one atom's couplings add up to: Co1 +185, Co2 +189 meV. The model fades them out between 12 and 24 Å, and each sum is of the faded ones, though the chief couplings are given whole.", "In the model this order is stable against every small turn, so no spiral, canting or other order lies lower.", "Moments this small change their size as they turn, which the model leaves out, so the temperatures may be wrong by a factor of two or more.", "The magnons are from linear spin-wave theory without anisotropy, and the stiffness D of ħω = Dq² is 3170 meV Å², the geometric mean of three principal values that run from 2600 to 3500. That is an exchange stiffness A of 13 pJ/m. The stiffness is for the crystal's own net moment, which is 0.42 times the sum of the model's spins. With the two so far apart, neither stiffness is given as a value. The higher magnons would be broadened by the electrons' spin flips. The model holds these small moments at a fixed size, so its magnons may be far off.", "The response is on a k-mesh of 784 points, with a smearing of 0.1 eV.", "A metal's distant couplings converge slowly. In our test on 142 metals of up to 16 atoms, by the force theorem, a k-mesh 1.5 times as fine, with the couplings faded out by 36 Å, changed the mean-field temperature by a median 1%. It changed those stiffnesses and magnon speeds that we would give as values by a median 3%, and one in ten by over 14%, and it reversed the order's stability against small turns in 9 of the metals."]}, "run_times": {"this_property": ["r²SCAN single point (8 atoms, 144 k-points, spin-polarised, light settings): 11 s on 4 vCPUs (AMD EPYC).", "r²SCAN single point with exchange couplings (8 atoms, 784 k-points, spin-polarised): 8.6 min on 8 vCPUs (Intel Xeon).", "UppASD, classical Heisenberg Monte Carlo temperature scan with the model's ground state and spin waves (3 spins and 2,063 couplings per cell, supercells of some thousands of spins): 5.5 min on 4 vCPUs (AMD EPYC).", "Together these used 92 vCPU-minutes."]}}